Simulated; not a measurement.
{"formula": "MgFeAlO4", "space_group": "P4_122", "property": "surface energy and band edges", "of": {"face": "(0 0 1)", "termination": "half a plane of Mg, with O at 0.88 Å beneath it as cut"}, "method": {"name": "r²SCAN+U (U = 2.5 eV on Fe) on a slab, with HSE06 for the band edges that are marked so", "program": "dft", "known_error": "Magnets with a gap are untested, and on ten faces of other crystals ionisation energies were on average 0.8 eV too low in r²SCAN and 0.4 eV off in HSE06, and up to 1.7 and 1.1 too low. No slab in those tests had a U."}, "notes": ["The slab was started in the crystal's magnetic order, and no other was tried at the face.", "The band edges are the crystal's own, and leave out the face's states in the gap.", "The moments are sizes, for each element's outermost atoms, however deep those lie. Each is within a sphere whose radius is about 0.4 of its atom's shortest bond, so a change in that bond at the face changes the value by that alone.", "The cut leaves half of one plane on each side, and a face that ends in a whole plane can have very different values.", "With a U, the d or f electrons at a face may have several states, and no other was sought.", "The slab is bare and stoichiometric. A learned potential (PET-OMat) chose its cut and starting positions, from which r²SCAN+U relaxed it, with its middle held. A reconstruction may have been missed.", "The remaining notes are on the crystal's structure and ground state.", "In our tests on oxides, the gap in r²SCAN with a U missed measured ones by 0.5 eV on average, and was about as often too wide as too narrow.", "r²SCAN+U can choose the wrong magnetic order, or give one to a crystal that really has none."], "caution": "Some of these results are doubtful; see the notes after them.", "values": {"surface_energy_J_per_m2": 1.45, "ionisation_energy_eV": 5.86, "electron_affinity_eV": 3.42, "ionisation_energy_hse06_eV": 6.59, "electron_affinity_hse06_eV": 3.15, "gap_at_face_eV": 2.07, "filled_surface_states_above_valence_top_eV": 0.37, "tensile_surface_stress_averaged_over_directions_N_per_m": 1.6, "outer_atoms_move_out_from_slab_middle_A": {"Mg": -0.68}, "moment_within_spheres_of_topmost_atoms_μB": {"Fe": 3.87}, "their_moment_within_spheres_in_the_crystal_μB": {"Fe": 4.02}}, "structure": {"cell": {"a": 5.864, "c": 8.246}, "sites": [["Mg", "4c", 0.2512, 0.2512, 0.375], ["Fe", "4a", 0, 0.2577, 0], ["Al", "4b", 0.5, 0.2581, 0], ["O", "8d", 0.0314, 0.2625, 0.7539], ["O", "8d", 0.2622, 0.4819, 0.9819]], "relaxed_in": "r²SCAN+U (U = 2.5 eV on Fe)", "starting_structure": "a calculated one from the Open Quantum Materials Database", "slab": {"atoms": 168, "thickness_A": 24.7, "surface_cell": {"a": 8.29, "b": 8.29, "gamma": 90.0}}}, "ground_state": {"method": "r²SCAN+U", "program": "dft", "energy_above_hull_meV_per_atom": 26, "magnetic_order": "antiferromagnetic"}, "notes_on_the_results": {"notes": ["Relaxing moves Mg atoms by up to 1.3 Å, so the values are of a face that has rearranged, and may no longer end as it was cut.", "The cut breaks 5.8 Al–O (1.92 Å), 5.8 Fe–O (2.04 Å) and 5.8 Mg–O (1.96 to 1.97 Å) bonds per nm², for the two new faces together."]}, "run_times": {"this_property": ["The learned potential PET-OMat, first guess at the structure, which DFT may not use (56 atoms): 10 s on 4 vCPUs (AMD EPYC).", "The learned potential PET-OMat, screening and relaxations of candidate slabs, 6 runs: from 9 s (at most 96 atoms) to 6.3 min (at most 200 atoms, 6 faces) on 16 vCPUs, summing to 14 min.", "r²SCAN+U relaxation in a fixed cell, 6 runs (4 k-points, spin-polarised, cell with vacuum): from 98 s (112 atoms, 5 steps) to 3.7 min (168 atoms, 4 steps) on 16 vCPUs (Intel Xeon), summing to 15 min.", "r²SCAN+U single point, 12 runs (spin-polarised): from 11 s (56 atoms, 3×3×3 k-mesh) to 6.0 min (168 atoms, 9 k-points, cell with vacuum) on 16 vCPUs, summing to 23 min.", "r²SCAN+U single point with band energies, 4 runs (spin-polarised): from 19 s (56 atoms, 3×3×3 k-mesh, bands at 1 k-point) to 12 min (168 atoms, 9 k-points, bands at 20 k-points, cell with vacuum) on 16 vCPUs (Intel Xeon), summing to 26 min.", "HSE06 single point with band energies (56 atoms, 3×3×3 k-mesh, bands at 2 k-points, spin-polarised): 2.1 min on 32 vCPUs (Intel Xeon).", "HSE06 single point, 3 runs (112 atoms, 4 k-points, spin-polarised, cell with vacuum): 6.8 to 16 min each on 16 vCPUs (Intel Xeon), summing to 30 min.", "Together these used 30 vCPU-hours.", "These runs were for 3 cuts of its faces together."]}}